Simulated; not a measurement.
{"formula": "DyTmCu2O4", "space_group": "P-3m1", "property": "band gap", "method": {"name": "HSE06, without phonons or spin–orbit coupling", "program": "our DFT code", "known_error": "In our tests on 80 compounds of Cu or Ag, HSE06 missed the measured gap by 0.35 eV on average, and was usually too narrow."}, "notes": ["Real 4f levels can lie within the gap, and absorb light below it.", "The remaining notes are on the crystal's structure and ground state.", "Dy and Tm are calculated as trivalent, with their 4f electrons held in the core, so those moments and levels are left out. Their PAW files are pslibrary's, regenerated with an added f projector that was set by agreement with VASP.", "r²SCAN binds monovalent Cu in oxides too weakly against divalent Cu and the metal, by about 0.1 eV for each Cu atom in our test against measurement. So it makes Cu₂O unstable against CuO and Cu, though the real one is stable. Tm's empty 4f level may really lie below the conduction band, and narrow the gap."], "values": {"band_gap_eV": 3.96, "gap_type": "indirect", "valence_top_at": "H", "conduction_bottom_at": "M", "least_direct_gap_eV": 4.07, "least_direct_gap_at": "M"}, "structure": {"cell": {"a": 3.487, "c": 11.332}, "sites": [["Dy", "1a", 0, 0, 0], ["Tm", "1b", 0, 0, 0.5], ["Cu", "2d", "1/3", "2/3", 0.252], ["O", "2d", "1/3", "2/3", 0.0923], ["O", "2d", "1/3", "2/3", 0.4118]], "relaxed_in": "r²SCAN", "starting_structure": "a calculated one from the Open Quantum Materials Database"}, "ground_state": {"method": "r²SCAN", "program": "our DFT code", "energy_above_hull_meV_per_atom": 28, "band_gap_eV": 2.93, "magnetic_order_without_4f_moments": "none"}, "run_times": {"this_property": ["Our DFT code, HSE06 single point with band energies (8 atoms, 98 k-points, bands at 5 k-points): 70 s on 16 vCPUs (Intel Xeon)."]}}